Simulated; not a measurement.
{"formula": "YSi2", "space_group": "I4_1/amd", "property": "a calculation that gave no result", "of": {"calculation": "a search for hops corrected by DFT", "settings": {"ion": "Si", "by": "interstitial", "directions": 1}}, "method": {"name": "a search for hops corrected by DFT, for the crystal as relaxed in r²SCAN", "program": "UPET 0.3.1, and the DFT code"}, "caution": "The crystal's structure or ground state is in some doubt; see the notes after the results.", "structure": {"origin_choice": 2, "cell": {"a": 4.01, "c": 14.324}, "sites": [["Y", "4a", 0, 0.75, 0.125], ["Si", "8e", 0, 0.25, 0.2922]], "relaxed_in": "r²SCAN", "starting_structure": "a calculated one from the Materials Project"}, "ground_state": {"method": "r²SCAN", "program": "dft", "energy_above_hull_meV_per_atom": 78, "magnetic_order": "none"}, "notes_on_the_results": {"notes": ["No barrier is given for interstitial Si, since one candidate hop's saddle wasn't reached or wasn't sought, and the learned potential's rough energy halfway along it leaves open that this hop gives a lower path. The search ran in the learned potential PET-OMat, in a supercell of 54 atoms that repeats every 11.1 Å, with the crystal's lattice held. The interstitial is neutral, since the crystal is a metal. As the potential relaxes it in this supercell, without DFT, the interstitial can rest in several forms. Form A is at (0.15, 0.25, 0.74), with 4 Si at 2.39 to 2.48 Å and 3 Y at 2.63 to 3.02 Å. Form B, which is 0.33 eV higher, is at (0.00, 0.25, 0.08), with 4 Si at 2.35 to 2.55 Å and 3 Y at 2.61 to 2.91 Å. Energies are counted from the interstitial's lowest form, and the potential's values, in the same supercell, are in brackets. Those, and the lengths of the hops, come from structures that the potential relaxed and DFT didn't. The interstitial's hops calculated in r²SCAN are one from form A to form A, of 0.86 Å in the ac plane, with its saddle at 0.01 eV (0.03); one from form A to form A, of 1.20 Å along a, at 0.06 eV (0.04); one from form A to form A, of 3.89 Å, at 1.30 eV (1.29). The potential's own energies, on structures that it relaxed and DFT didn't, give 0.04 eV in this supercell. Taken as they stand, DFT's give a path along a, or along a like direction in a separate row at 0.06 eV. That figure fails a check, so it may be far off, and doesn't count as a value. Within one search, any second potential only recalculates the energies, with no atom moved, and its figures aren't given here.", "The remaining notes are on the crystal's structure and ground state.", "Learned potentials relaxed some other structures of this formula and put them higher, and DFT didn't calculate them, so one may still be lower."]}, "run_times": {"this_calculation": ["The learned potential PET-MAD, relaxations and nudged elastic bands for an interstitial's hops (55 atoms, at least 12 paths, minima and saddles relaxed again with 325 atoms): 53 min on 16 vCPUs (Intel Xeon).", "The learned potential PET-OMat, relaxations and nudged elastic bands for an interstitial's hops (55 atoms, at least 24 paths, minima and saddles relaxed again with 325 atoms): 75 min on 16 vCPUs (AMD EPYC).", "The learned potential PET-OMat, finite-difference Hessian to precondition DFT's steps, 4 runs (55 atoms): 23 to 31 s each on 4 vCPUs, summing to 1.8 min.", "r²SCAN single point, 8 runs (55 atoms, 75 k-points): 33 to 80 s each on 16 vCPUs (AMD EPYC), summing to 7.1 min.", "Together these used 36 vCPU-hours."]}}